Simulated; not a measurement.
{"formula": "GaS", "space_group": "P6_3/mmc", "property": "sound speeds, the Debye temperature, and rough estimates of the thermal conductivity", "method": {"name": "Christoffel's equation for sound, starting from the crystal as relaxed in SCAN", "program": "VASP 6.6.1", "in_general": "The elastic constants, from strained cells in the ground state's own method, give the speeds and the Debye temperature. Cahill's model gives the conductivity of a glass, and Slack's formula a rough one for the crystal, with no scattering calculated and the anharmonicity guessed from Poisson's ratio. In our test on 51 measured crystals, with r²SCAN's elastic constants, Slack's was typically off by a factor of 2.6, either way. The ground state's own program gives the stresses. Our own scripts fit the elastic constants to them, and apply the published formulas."}, "values": {"longitudinal_sound_speed_of_a_polycrystal_in_km/s": null, "shear_sound_speed_of_a_polycrystal_in_km/s": null, "Debye_mean_of_the_sound_speeds_in_km/s": null, "highest_sound_speed_in_any_direction_in_km/s": null, "lowest_sound_speed_in_any_direction_in_km/s": null, "acoustic_impedance_of_a_polycrystal_in_MRayl": null, "Debye_temperature_from_the_elastic_constants_in_K": null, "least_lattice_thermal_conductivity_at_300_K_by_Cahill's_model_in_W/(m_K)": null, "lattice_thermal_conductivity_at_300_K_by_Slack's_formula_in_W/(m_K)": null}, "structure": {"cell": {"a": 3.591, "c": 15.999}, "sites": [["Ga", "4f", "1/3", "2/3", 0.1738], ["S", "4f", "1/3", "2/3", 0.6071]], "relaxed_in": "SCAN", "starting_structure": "a measured one from the Crystallography Open Database"}, "notes_on_the_results": {"notes": ["Sound, from the elastic constants by VASP's SCAN: not settled. Two cells with opposite strains lie on average 0.09 meV per atom lower than they would if their stress were linear in the strain, so the stresses give no reliable elastic constants. That happens where the atoms are about to shift off their places, and any strain of that kind tips them."]}, "run_times": {"this_calculation": ["The learned potential PET-OMat, finite-difference Hessian to precondition DFT's relaxation, 5 runs (8 atoms): 10 to 14 s each on 4 vCPUs (AMD EPYC), summing to 56 s.", "VASP, SCAN relaxation in a fixed cell for the elastic constants, 5 runs (8 atoms, 128 k-points): from 8.3 min (3 steps) to 1.7 h (23 steps) on 16 vCPUs (AMD EPYC), summing to 3.4 h.", "Together these used 54 vCPU-hours."]}}